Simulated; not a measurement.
{"formula": "TaMn2FeC", "space_group": "P4/mmm", "property": "magnetic ground state among collinear orders", "method": {"name": "r²SCAN", "program": "dft", "known_error": "On metals of V to Ni other than oxides and halides in our tests, it told rightly whether a magnet has a net moment or is an antiferromagnet in 82 of 96, made strong magnets' net moments 14% too large on average, and gave moments to 13 of 22 that have no magnetic order. Its competing phases and elements may have used any of our builds. Put on one zero, their energies agreed within 0.13 meV per atom in nine of ten, but about one magnetic run in fifty ended in another state."}, "notes": ["The moments are spins alone, and a site's is that within a sphere whose radius is about 0.4 of its atom's shortest bond.", "The values with spin–orbit coupling rest on a further run, with no atom moved and the spins started along c. All the others leave it out.", "Moments that are too large can reverse the polarisation's sign, as they do in iron.", "r²SCAN puts the magnetic metals Cr, Fe and Co too low in energy beside many of their compounds, so one that has been made can seem unstable, most of all where that element is among its competing phases.", "In our tests r²SCAN made most magnetic metals' net moments too large, a few by over half. A weak moment can be several times too large, and even a large one may not be real."], "caution": "Some of these results are doubtful; see the notes after them.", "structure": {"cell": {"a": 3.819, "c": 3.842}, "sites": [["Ta", "1a", 0, 0, 0], ["Mn", "2e", 0, 0.5, 0.5], ["Fe", "1c", 0.5, 0.5, 0], ["C", "1d", 0.5, 0.5, 0.5]], "relaxed_in": "r²SCAN", "starting_structure": "a calculated one from the Alexandria database"}, "values": {"magnetic_order": "ferrimagnetic", "kind_of_order_is_decided_in_this_method": true, "net_moment_μB_per_formula_unit": 0.31, "magnetisation_T": 0.064, "site_moments_μB": {"Ta": -0.17, "Mn": 1.09, "Fe": -1.73, "C": -0.05}, "spin_polarisation_at_fermi_level_percent": -35, "with_spin_orbit": {"sizes_of_spin_moments_μB": {"Ta": 0.16, "Mn": 1.07, "Fe": 1.74}, "net_spin_moment_μB_per_formula_unit": 0.28}, "without_it_on_the_same_k_points": {"sizes_of_spin_moments_μB": {"Ta": 0.17, "Mn": 1.08, "Fe": 1.74}, "net_spin_moment_μB_per_formula_unit": 0.28}, "list_of_orders": [{"order": "the ground state's order (spins opposed in none of the Fe–Ta pairs at 2.70 Å, none of the Mn–Mn pairs at 2.70 Å, all of the Mn–Ta pairs at 2.70 Å, all of the Fe–Mn pairs at 2.70 Å and none of the other Fe–Fe pairs at 3.81 Å)", "energy_meV_per_magnetic_atom": -144}, {"order": "spins opposed in all of the other Fe–Fe pairs at 3.81 Å (no moment on Ta and no moment on Mn)", "energy_meV_per_magnetic_atom": -88}, {"order": "spins opposed in half of the Mn–Mn pairs at 2.70 Å, half of the Fe–Mn pairs at 2.70 Å and all of the other Fe–Fe pairs at 3.81 Å (no moment on Ta)", "energy_meV_per_magnetic_atom": -67}, {"order": "Mn and Fe opposed to Ta (spins opposed in all of the Fe–Ta pairs at 2.70 Å, none of the Mn–Mn pairs at 2.70 Å, all of the Mn–Ta pairs at 2.70 Å, none of the Fe–Mn pairs at 2.70 Å and none of the other Fe–Fe pairs at 3.81 Å) (0.6 μB on Ta)", "energy_meV_per_magnetic_atom": 0}]}, "ground_state": {"method": "r²SCAN", "program": "dft", "energy_above_hull_meV_per_atom": 287}, "notes_on_the_results": {"notes": ["By their coarse meshes of k-points, the list's energies can be several meV off.", "The polarisation is averaged over about 0.1 eV, and is negative since it favours the minority spin.", "Spins are opposed in all of the Fe–Mn pairs at 2.71 Å and in none of the Fe–Fe pairs at 3.82 Å.", "This is the lowest state found from 19 collinear starts. The list's distances and energies, per Mn or Fe atom, are from rougher runs with fewer k-points, on the structure relaxed from parallel spins. With the two compared states relaxed and with the full k-points, this state lies 144 meV per Mn or Fe atom below the state that parallel spins led to. Some spins of a parallel start turned over by themselves, so there is no relaxed parallel state to compare with. The list leaves out further states, from −56 up."]}}